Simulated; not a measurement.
{"formula": "Sc2Co2Si2C", "space_group": "C2/m", "property": "band gap", "method": {"name": "HSE06, without phonons or spin–orbit coupling", "program": "dft", "known_error": "In our tests HSE06 closed several narrow gaps, of up to 0.3 eV, and an optical one of 0.75 eV. A zero can also be false where the real crystal has a lower symmetry."}, "notes": ["The remaining notes are on the crystal's structure and ground state.", "r²SCAN puts the magnetic metals Cr, Fe and Co too low in energy beside many of their compounds, so one that has been made can seem unstable, most of all where that element is among its competing phases."], "values": {"band_gap_eV": 0.0}, "structure": {"cell": {"a": 10.116, "b": 3.683, "c": 6.44, "beta": 128.25}, "sites": [["Sc", "4i", 0.4364, 0, 0.7078], ["Co", "4i", 0.202, 0, 0.0923], ["Si", "4i", 0.1498, 0, 0.6901], ["C", "2a", 0, 0, 0]], "relaxed_in": "r²SCAN", "starting_structure": "a calculated one from the Alexandria database"}, "ground_state": {"method": "r²SCAN", "program": "dft", "energy_above_hull_meV_per_atom": 30, "band_gap_eV": 0.0, "magnetic_order": "none"}, "run_times": {"this_property": ["HSE06 single point with band energies (7 atoms, 240 k-points, bands at 9 k-points): 20 s on 16 vCPUs (AMD EPYC)."]}}